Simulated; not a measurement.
{"formula": "Fe6Rh5Pt", "space_group": "P2/m", "property": "electric field gradients and quadrupole couplings", "method": {"name": "r²SCAN", "program": "dft", "known_error": "These runs use the DFT code's usual PAW data, as the ground state did."}, "notes": ["The gradients are for atoms at rest. Vzz is the tensor's principal value of largest size. A site's number counts its element's sites in the structure's order.", "Spin–orbit coupling is left out, which can move the gradients at and beside Pt. In our tests it moved some heavy elements' by next to nothing, and Bi's in Bi₂Se₃ by over half.", "We haven't compared a gradient at Pt with measurement, so the known error doesn't cover it.", "The gradients are those of the magnetic state, whose order, uneven filling of the orbitals or slight distortion can give a site a gradient or an asymmetry that the structure's symmetry forbids. Where it makes a site's atoms differ, the largest is given.", "The remaining notes are on the crystal's structure and ground state.", "r²SCAN puts the magnetic metals Cr, Fe and Co too low in energy beside many of their compounds, so one that has been made can seem unstable, most of all where that element is among its competing phases.", "The magnetic orders were compared without spin–orbit coupling, which is strong on Rh, and can change which is lowest.", "r²SCAN can give a metal moments that are too large, or that the real one lacks, and can choose the wrong order."], "caution": "Some of these results are doubtful; see the notes after them.", "structure": {"cell": {"a": 4.306, "b": 5.869, "c": 6.648, "beta": 104.88}, "sites": [["Fe", "2i", 0, 0.248, 0], ["Fe", "4o", 0.3175, 0.2487, 0.6658], ["Rh", "1d", 0.5, 0, 0], ["Rh", "2m", 0.181, 0, 0.3354], ["Rh", "2n", 0.1854, 0.5, 0.3363], ["Pt", "1e", 0.5, 0.5, 0]], "relaxed_in": "r²SCAN", "starting_structure": "a calculated one from the Alexandria database"}, "values": {"sites": {"Fe1": {"Vzz_1e21_V_per_m2": -1.76, "asymmetry": 0.39}, "Fe2": {"Vzz_1e21_V_per_m2": -1.15, "asymmetry": 0.21}, "Rh1": {"Vzz_1e21_V_per_m2": -4.72, "asymmetry": 0.03}, "Rh2": {"Vzz_1e21_V_per_m2": 3.3, "asymmetry": 0.05}, "Rh3": {"Vzz_1e21_V_per_m2": -2.17, "asymmetry": 0.27}, "Pt": {"Vzz_1e21_V_per_m2": -2.73, "asymmetry": 0.74, "Vzz_axis": "towards a neighbouring Rh"}}}, "ground_state": {"method": "r²SCAN", "program": "dft", "energy_above_hull_meV_per_atom": 31, "magnetic_order": "ferromagnetic"}, "notes_on_the_results": {"notes": ["At Pt, a coarser mesh of k-points changes the gradient by 12%.", "By Löwdin's projections in the DFT code, Pt's d orbitals hold 9.07 electrons, and dxy + dx²−y² − (dxz + dyz)/2 − dz² is +0.02, with z along the axis of Vzz. These counts move charge from anions to cations, so they compare only between sites with like neighbours, and to about 0.03 electron. A positive imbalance makes Vzz more positive, but uneven p orbitals, which aren't counted, often outweigh it.", "The gradient at Pt is what is left of large parts that cancel.", "At Fe1, Fe2, Rh1, Rh2 and Rh3, a coarser mesh of k-points may change the gradient by up to a quarter, or by 0.04 × 10²¹ V/m² where it is small."]}, "run_times": {"this_property": ["r²SCAN single point with electric field gradients (12 atoms, 1,170 k-points, spin-polarised): 4.7 min on 16 vCPUs (Intel Xeon).", "r²SCAN single point with electric field gradients on a coarser k-mesh as a check (12 atoms, 540 k-points, spin-polarised): 1.8 min on 16 vCPUs (Intel Xeon).", "r²SCAN single point (12 atoms, 576 k-points, spin-polarised): 1.7 min on 16 vCPUs (AMD EPYC).", "Together these used 2.2 vCPU-hours."]}}